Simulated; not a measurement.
{"material": "amorphous SiO₂/largely crystalline HfO₂ with an oxide layer of 50% Al and 50% Ba", "family": "dipole layers between amorphous silica and largely crystalline hafnia", "design": {"dopant": "Ba", "codopant": "Al", "share": 50}, "added_cations_1e14_per_cm2": {"Al": 3.63, "Ba": 3.63}, "method": "Learned potentials made this structure. NEP89 quenched the two films, and PET-MAD relaxed them, and then, with every mass set to 25 u, melted the middle of the stack at 5000 K, held it at 3200 K for 4.5 ps, cooled it to 1400 K in 9 ps and then to 100 K, and relaxed it. r²SCAN at 500 eV (PAW, Γ point, dipole correction) then relaxed it for up to 12 steps, towards 0.12 eV/Å. Atoms tagged 0 stayed where the potentials put them, and those tagged 2 moved as one body. The undoped stacks' and crystalline oxides' values were calculated beforehand in the DFT code, with the same PAW files. A threshold shift is the vacuum step of a blank, which is the same stack with a layer of HfO₂, less this stack's.", "check_against_measurements": "This method missed its check: for six elements, differences between mean shifts were 0.32 V off, where 0.25 was allowed and predicting no change gives 0.44. That supports a large change's direction, and not its size. The other quantities are unchecked. Measured with Al alone, in other stacks: +40 mV for each 10¹⁴/cm² (Suarez-Segovia et al., IEEE Electron Device Letters), and +0.12 V for 0.56 nm of its oxide (Zheng et al., IEEE Transactions on Electron Devices, 2022). No measured shift was compared for Ba.", "limits": "There is no silicon channel, gate metal or fixed charge, and the layer was put at the interface by hand. The potentials have no explicit long-range electrostatics. PET-MAD's energies favour large dipoles more than r²SCAN's do, so it probably exaggerates differences between layers. The slab's free faces can set its gap. The melt's height is fixed by an assumed volume for each oxide, which the added thickness mostly repeats.", "note": "This is one small glass. Its step scatters from glass to glass by 0.6 to 1.2 V, depending on the layer, so only the mean of many is a prediction. A state's shares are as the DFT code divides it among the atoms, and another division would give other shares.", "zero_of_the_shifts": "The blank only adds HfO₂ to HfO₂, which should shift nothing, yet its vacuum step lies 0.26 ± 0.05 V from that of the stack with no layer, for an unknown cause. So the zero of these shifts is unsure by about that much, and those from the blank were mostly more negative than the measured ones.", "threshold_shift_of_all_cells_V": {"mean": -0.695, "standard_error": 0.081, "cells": 128, "mean_from_the_stack_with_no_layer": -0.43}, "r2SCAN": {"vacuum_step_hafnia_less_silica_eV": -2.478, "slab_gap_eV": 3.032, "highest_filled_state_shares": {"O": 0.93, "Si": 0.05, "Hf": 0.0, "Al": 0.0, "Ba": 0.02}, "lowest_empty_state_shares": {"O": 0.43, "Si": 0.0, "Hf": 0.44, "Al": 0.0, "Ba": 0.12}, "threshold_shift_V": 1.089, "largest_force_left_eV_per_angstrom": 0.085, "dopants": {"Al": {"effective_coordination_number": 3.95, "oxygen_bond_angstrom": 1.764, "share_of_its_oxygens_on_Si": 0.29, "share_of_its_oxygens_on_Hf": 0.71}, "Ba": {"effective_coordination_number": 4.92, "oxygen_bond_angstrom": 2.677, "share_of_its_oxygens_on_Si": 0.76, "share_of_its_oxygens_on_Hf": 0.24}}, "Si_O_Si_bridges": 44, "oxygens_on_one_Si": 9, "O_O_bonds": 0}, "structure_from_the_learned_potentials": {"cell_angstrom": [10.5, 10.5, 29.0], "elements": "O O O Si O O Si Si O O O O O O Si O O Si Si O O O Si O O Si Si Si Si O O O Si Si O O O O O O O O O Si O Si O O O O O O Si Si Si O Si O Si O Si O O Si O Si Si O O O O O O O Hf O O O Hf O O O Hf O O O O Hf Hf Hf O Hf Hf Hf O Hf Hf O Hf O Hf Hf O O O Hf Hf O O O O O Hf O O O Hf O O O Hf Hf O Hf O Hf Hf O O O O O O O O O Hf O O O O O O O O O Al O O Ba O Al Ba O O O Ba Al Ba O Al O", "tags": "001010111011001110000110000011110101011110001100110011000111111100001100212122211211121222112121112111212212211112122212222121111112221122221212111111111111111111", "positions_angstrom": [[1.993, 1.491, 8.851], [4.124, 2.274, 7.454], [0.657, 10.294, 11.156], [9.264, 4.665, 5.93], [8.854, 9.175, 10.205], [5.684, 2.677, 5.423], [4.657, 10.116, 9.528], [3.927, 2.156, 10.997], [7.319, 2.63, 12.337], [8.797, 4.752, 7.485], [7.177, 8.446, 12.536], [1.32, 5.745, 9.644], [2.145, 7.383, 7.914], [10.11, 0.345, 8.606], [5.717, 5.351, 10.03], [8.368, 9.237, 14.96], [3.468, 3.235, 9.855], [0.971, 0.713, 7.844], [4.201, 2.12, 5.848], [4.209, 0.537, 5.486], [8.827, 8.846, 5.94], [2.653, 1.324, 11.578], [8.655, 10.456, 9.227], [0.707, 1.694, 6.561], [6.186, 9.282, 5.919], [2.077, 8.446, 6.682], [9.853, 7.606, 6.249], [4.667, 9.713, 6.307], [2.27, 10.298, 11.259], [4.76, 8.027, 12.402], [5.953, 4.978, 13.376], [6.51, 4.853, 8.699], [0.854, 7.152, 8.879], [8.449, 1.623, 11.799], [7.365, 2.613, 7.554], [6.428, 6.695, 10.676], [4.688, 10.034, 7.896], [3.163, 9.667, 10.065], [10.043, 8.413, 12.583], [0.613, 8.091, 10.101], [2.605, 9.476, 12.674], [10.065, 7.369, 7.876], [2.804, 2.816, 5.275], [7.881, 3.848, 8.471], [4.868, 1.111, 10.151], [5.978, 3.533, 12.551], [1.689, 9.894, 7.286], [1.978, 3.761, 7.552], [8.694, 3.648, 9.803], [4.104, 5.73, 9.933], [3.549, 8.567, 6.006], [7.71, 10.076, 7.943], [3.173, 7.908, 12.687], [2.64, 5.684, 10.705], [2.926, 2.761, 8.421], [8.186, 3.61, 5.257], [1.425, 3.113, 6.167], [5.768, 9.173, 10.243], [7.514, 9.613, 13.59], [4.527, 2.72, 12.382], [6.048, 8.071, 11.421], [8.312, 0.27, 12.784], [5.926, 4.131, 11.019], [10.185, 8.919, 11.109], [9.304, 6.249, 5.513], [7.235, 2.443, 5.931], [7.643, 9.903, 6.332], [7.726, 0.898, 5.641], [8.149, 1.088, 10.273], [2.275, 4.651, 11.874], [0.268, 4.088, 5.596], [0.856, 7.983, 5.698], [8.278, 4.778, 23.691], [9.417, 8.327, 20.042], [1.734, 3.025, 23.315], [9.338, 2.816, 18.109], [8.276, 1.279, 23.686], [0.262, 10.026, 21.929], [9.649, 8.276, 22.216], [1.66, 1.542, 19.354], [4.129, 8.28, 20.121], [0.26, 3.028, 21.927], [5.565, 8.215, 18.616], [5.062, 1.055, 16.325], [9.3, 4.715, 20.117], [2.985, 10.033, 21.731], [6.839, 9.604, 17.67], [1.735, 10.026, 23.317], [1.735, 6.525, 23.31], [6.985, 6.526, 23.318], [5.38, 5.002, 16.189], [2.813, 3.176, 19.654], [4.401, 8.278, 22.213], [2.826, 10.057, 19.587], [3.029, 8.278, 23.683], [8.018, 10.007, 19.632], [8.145, 6.398, 19.619], [6.897, 8.322, 20.047], [6.981, 3.025, 23.315], [8.176, 4.32, 15.286], [7.971, 3.09, 19.608], [9.423, 3.125, 16.156], [0.586, 1.277, 23.743], [0.408, 4.407, 16.453], [3.029, 4.775, 23.681], [9.648, 1.276, 22.215], [0.11, 1.082, 18.189], [5.838, 8.28, 23.743], [5.511, 3.025, 21.925], [2.535, 7.136, 11.459], [6.871, 1.163, 19.596], [6.583, 3.09, 18.01], [5.291, 1.483, 18.228], [2.987, 6.528, 21.727], [4.087, 4.87, 20.048], [5.513, 6.528, 21.928], [4.396, 1.275, 22.215], [0.588, 4.779, 23.741], [6.753, 6.612, 18.102], [8.236, 10.026, 21.732], [6.984, 10.026, 23.315], [9.647, 4.777, 22.216], [8.279, 8.276, 23.689], [5.464, 4.887, 18.166], [0.588, 8.274, 23.742], [2.822, 6.568, 19.548], [0.265, 8.271, 18.508], [4.095, 1.295, 20.03], [9.636, 6.5, 18.177], [9.451, 1.062, 20.0], [6.837, 4.784, 19.789], [8.235, 6.526, 21.733], [0.263, 6.526, 21.921], [5.836, 4.776, 23.74], [1.406, 9.922, 18.027], [4.028, 3.133, 18.097], [4.4, 4.776, 22.211], [5.835, 1.276, 23.742], [2.982, 3.022, 21.728], [3.027, 1.278, 23.691], [4.226, 6.687, 18.119], [8.233, 3.03, 21.731], [1.642, 8.282, 19.953], [5.515, 10.027, 21.922], [5.932, 2.85, 14.393], [2.984, 7.331, 14.164], [6.292, 1.354, 15.128], [9.33, 9.895, 17.824], [6.16, 10.312, 14.215], [3.224, 4.734, 14.283], [1.6, 4.749, 19.175], [0.54, 5.406, 17.852], [4.177, 9.185, 15.538], [0.189, 1.5, 16.228], [4.259, 9.897, 18.194], [9.868, 2.196, 12.271], [0.203, 0.13, 13.82], [8.088, 10.088, 16.479], [9.92, 4.692, 11.579], [7.906, 1.281, 15.942], [6.483, 4.442, 14.977], [1.578, 6.883, 17.81]]}, "structure_after_r2SCAN": {"cell_angstrom": [10.5, 10.5, 29.0], "elements": "O O O Si O O Si Si O O O O O O Si O O Si Si O O O Si O O Si Si Si Si O O O Si Si O O O O O O O O O Si O Si O O O O O O Si Si Si O Si O Si O Si O O Si O Si Si O O O O O O O Hf O O O Hf O O O Hf O O O O Hf Hf Hf O Hf Hf Hf O Hf Hf O Hf O Hf Hf O O O Hf Hf O O O O O Hf O O O Hf O O O Hf Hf O Hf O Hf Hf O O O O O O O O O Hf O O O O O O O O O Al O O Ba O Al Ba O O O Ba Al Ba O Al O", "tags": "001010111011001110000110000011110101011110001100110011000111111100001100212122211211121222112121112111212212211112122212222121111112221122221212111111111111111111", "positions_angstrom": [[1.993, 1.491, 8.851], [4.124, 2.274, 7.454], [0.642, 10.278, 11.133], [9.264, 4.665, 5.93], [8.844, 9.166, 10.183], [5.684, 2.677, 5.423], [4.638, 10.099, 9.513], [3.91, 2.127, 10.994], [7.332, 2.645, 12.274], [8.797, 4.752, 7.485], [7.186, 8.415, 12.434], [1.304, 5.72, 9.605], [2.145, 7.383, 7.914], [10.11, 0.345, 8.606], [5.683, 5.316, 9.969], [8.35, 9.162, 14.845], [3.45, 3.213, 9.867], [0.971, 0.713, 7.844], [4.201, 2.12, 5.848], [4.209, 0.537, 5.486], [8.827, 8.846, 5.94], [2.642, 1.29, 11.593], [8.658, 10.453, 9.209], [0.707, 1.694, 6.561], [6.186, 9.282, 5.919], [2.077, 8.446, 6.682], [9.853, 7.606, 6.249], [4.667, 9.713, 6.307], [2.252, 10.273, 11.235], [4.76, 8.015, 12.412], [5.949, 4.969, 13.299], [6.51, 4.842, 8.662], [0.854, 7.152, 8.879], [8.464, 1.634, 11.764], [7.365, 2.613, 7.554], [6.365, 6.652, 10.643], [4.688, 10.034, 7.896], [3.142, 9.653, 10.041], [10.019, 8.401, 12.561], [0.604, 8.054, 10.124], [2.585, 9.424, 12.641], [10.065, 7.369, 7.876], [2.804, 2.816, 5.275], [7.881, 3.848, 8.471], [4.854, 1.081, 10.163], [5.976, 3.514, 12.492], [1.689, 9.894, 7.286], [1.978, 3.761, 7.552], [8.669, 3.649, 9.817], [4.077, 5.684, 9.826], [3.549, 8.567, 6.006], [7.71, 10.076, 7.943], [3.164, 7.852, 12.627], [2.64, 5.648, 10.631], [2.926, 2.761, 8.421], [8.186, 3.61, 5.257], [1.425, 3.113, 6.167], [5.737, 9.14, 10.215], [7.515, 9.58, 13.482], [4.524, 2.682, 12.378], [6.013, 8.034, 11.376], [8.318, 0.267, 12.731], [5.851, 4.085, 10.957], [10.165, 8.908, 11.088], [9.304, 6.249, 5.513], [7.235, 2.443, 5.931], [7.643, 9.903, 6.332], [7.726, 0.898, 5.641], [8.165, 1.089, 10.251], [2.276, 4.635, 11.818], [0.268, 4.088, 5.596], [0.856, 7.983, 5.698], [8.218, 4.68, 23.515], [9.371, 8.233, 19.868], [1.674, 2.928, 23.139], [9.325, 2.745, 17.933], [8.216, 1.181, 23.511], [0.202, 9.929, 21.754], [9.589, 8.178, 22.04], [1.629, 1.436, 19.183], [4.082, 8.193, 19.94], [0.2, 2.93, 21.752], [5.52, 8.122, 18.431], [5.055, 1.03, 16.174], [9.264, 4.617, 19.946], [2.925, 9.935, 21.556], [6.796, 9.53, 17.519], [1.675, 9.928, 23.142], [1.675, 6.427, 23.135], [6.925, 6.428, 23.143], [5.334, 4.929, 16.082], [2.764, 3.082, 19.479], [4.341, 8.18, 22.038], [2.783, 9.967, 19.402], [2.969, 8.18, 23.508], [7.972, 9.91, 19.462], [8.107, 6.307, 19.439], [6.84, 8.238, 19.874], [6.921, 2.928, 23.14], [8.156, 4.307, 15.267], [7.949, 2.992, 19.43], [9.43, 3.053, 15.98], [0.526, 1.179, 23.568], [0.417, 4.331, 16.254], [2.969, 4.678, 23.506], [9.588, 1.178, 22.04], [0.071, 0.996, 18.027], [5.778, 8.182, 23.568], [5.451, 2.927, 21.75], [2.581, 7.11, 11.365], [6.833, 1.063, 19.441], [6.552, 2.992, 17.87], [5.26, 1.392, 18.082], [2.927, 6.43, 21.552], [4.035, 4.767, 19.891], [5.453, 6.43, 21.753], [4.336, 1.178, 22.04], [0.528, 4.681, 23.565], [6.72, 6.522, 17.944], [8.176, 9.929, 21.557], [6.924, 9.929, 23.14], [9.587, 4.679, 22.04], [8.219, 8.178, 23.513], [5.423, 4.784, 18.035], [0.528, 8.176, 23.566], [2.775, 6.475, 19.369], [0.23, 8.175, 18.34], [4.052, 1.198, 19.868], [9.611, 6.394, 18.017], [9.4, 0.989, 19.838], [6.807, 4.694, 19.634], [8.175, 6.429, 21.557], [0.203, 6.428, 21.746], [5.776, 4.678, 23.565], [1.365, 9.824, 17.852], [3.99, 3.035, 17.94], [4.34, 4.678, 22.036], [5.775, 1.178, 23.566], [2.922, 2.924, 21.553], [2.967, 1.18, 23.516], [4.187, 6.58, 17.973], [8.173, 2.932, 21.556], [1.591, 8.186, 19.785], [5.455, 9.93, 21.747], [5.974, 2.834, 14.317], [2.94, 7.262, 14.092], [6.314, 1.324, 15.006], [9.29, 9.821, 17.672], [6.16, 10.29, 14.098], [3.226, 4.662, 14.202], [1.565, 4.648, 18.979], [0.515, 5.322, 17.659], [4.03, 9.301, 15.297], [0.231, 1.434, 16.097], [4.212, 9.818, 18.011], [9.875, 2.195, 12.294], [0.201, 0.074, 13.775], [8.048, 10.01, 16.34], [9.991, 4.67, 11.519], [7.913, 1.212, 15.831], [6.483, 4.433, 14.889], [1.548, 6.794, 17.638]]}, "run_times": ["melt and quench of 2 cells with the learned potential PET-MAD, 64 runs (162 atoms): 2,515 to 5,271 s each on 4 vCPUs (AMD EPYC, Intel Xeon).", "r²SCAN relaxation, 128 runs (162 atoms): 84 to 915 s each on 16 vCPUs (AMD EPYC, Intel Xeon).", "HSE06 single point, 4 runs (162 atoms): 379 to 1,149 s each on 16 vCPUs (AMD EPYC, Intel Xeon)."]}